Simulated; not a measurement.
{"formula": "CoGa3", "space_group": "P4_2/mnm", "property": "optical response and colour of a metal", "method": {"name": "r²SCAN", "program": "dft", "known_error": "In our tests on 21 metals, its reflectance near 633 nm missed the measured one by 4 percentage points in the median, but by 19 to 28 in copper, TiN and AuAl₂, and in an earlier test by 38 in VN."}, "notes": ["The spectrum is that of independent particles, without local fields or spin–orbit coupling. The free electrons' damping isn't calculated, but taken as 0.1 eV. The transitions between bands are smeared by 0.1 eV, and their lifetimes, which would smooth peaks and dips, are left out.", "A reflectance is a flat surface's at normal incidence, and the colour is that of its mirror reflection in daylight. They and ε are means over polarisations. The film is free-standing and has that mean ε, and the sunlight is AM1.5G. The sphere is far smaller than the wavelength, and a value for a range is a mean over photon energy.", "The lowest plasmon is taken as the first energy at which ε₁ rises through zero with an ε₂ under 2, or under 5 if that zero is sharp. The strongest peak of energy loss can lie far higher. Over 8 eV ε₁ often grazes zero, so the plasmon can be many eV wide, and another zero could have counted. Its energy hasn't been tested against measurement."], "structure": {"cell": {"a": 6.179, "c": 6.404}, "sites": [["Co", "4f", 0.156, 0.156, 0], ["Ga", "4c", 0, 0.5, 0], ["Ga", "8j", 0.348, 0.348, 0.2577]], "relaxed_in": "r²SCAN", "starting_structure": "a measured one from the Crystallography Open Database"}, "values": {"unscreened_plasma_energy_of_free_electrons_eV": 2.51, "polarisation_of_plasmon_and_onset": "none, as they are those of the mean ε", "lowest_plasmon_eV": 14.79, "interband_onset_eV": null, "reflectance_percent": {"450 nm": 51, "550 nm": 49, "633 nm": 46, "650 nm": 45}, "permittivity_at_633_nm": {"ε1": 17, "ε2": 16}, "interband_ε2": {"0.5 eV": 67, "0.75 eV": 29, "1 eV": 18, "1.25 eV": 11, "1.5 eV": 13, "2 eV": 16, "3 eV": 24, "5 eV": 12}, "colour_CIELAB": {"L*": 75, "a*": 0, "b*": -3, "C*": 3}, "sunlight_absorbed_by_an_opaque_piece_percent": 51, "daylight_through_a_10_nm_film_percent": 21, "width_of_hyperbolic_range_eV": 0.0, "absorption_of_a_small_sphere_in_water_um2_per_um3": {"400 to 700 nm": 7.1, "700 to 1350 nm": 4.9}, "mean_interband_ε2_from_800_to_2500_nm": 23}, "ground_state": {"method": "r²SCAN", "program": "dft", "energy_above_hull_meV_per_atom": 0, "magnetic_order": "none"}, "notes_on_the_results": {"notes": ["The free electrons' plasma energy is 2.51 eV (2.5 across c and 2.6 along c). The mean ε₁ first rises through zero at 0.30 eV, but with an ε₂ of 71 that is too damped to count as a plasmon. The lowest zero that is sharp, or has little loss, is the plasmon at 14.79 eV.", "Up to 8 eV, the mean ε₂ of the transitions between bands has local peaks of 68 at 0.4 eV and 32 at 3.6 eV. It is already over 1 at 0.3 eV, the lowest energy that is looked at, so no onset is given. A clear window, in which it stays under 1 just above the plasmon, is looked for only where the plasmon lies under 5 eV.", "At 633 nm, depending on the polarisation, it reflects 48% across c and 41% along c, a contrast of 7 points.", "Between 0.5 and 5 eV, a small sphere of it in water absorbs with its most prominent peak at 1.23 eV, where its cross-section for each volume is 6.8 μm² per μm³ and ε is −1.3 + 9.8i for the polarisation that absorbs most. By 5 eV that cross-section has risen further, to 38. The sphere's plasmon needs ε₁ near −3.5 and a small ε₂.", "From 0.49 eV to 1.25 eV, ε₁ is negative for one polarisation and positive for another, and that is the widest of several such stretches. But to count as hyperbolic it has to be larger in size than ε₂ in both, and no such range is 0.05 eV wide. Within that stretch it comes nearest at 1.01 eV, where ε is 9.9 + 18i across c and −10 + 18i along c."]}, "run_times": {"this_property": ["r²SCAN single point with independent-particle optics (16 atoms, 250 k-points, 95 empty bands): 20 min on 4 vCPUs (AMD EPYC)."]}}